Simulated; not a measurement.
{"material": "amorphous Sc₀.₈Al₀.₂O₁.₂₉N₀.₁₄ on GaN", "family": "amorphous insulators on GaN and silicon carbide", "design": {"channel": "GaN", "host": "Sc", "guest": "Al", "share": 0.2, "nitrogen": 0.1}, "what": "one periodic stack of amorphous Sc₀.₈Al₀.₂O₁.₂₉N₀.₁₄ and GaN(0001), with two interfaces", "formula": "Al10Ga120Sc40H18N128O72", "method": "Quenched from the melt with the learned potential PET-MAD, and partly relaxed in r²SCAN with the channel's inner planes held. The barriers use this stack's line-up, HSE06 edges for the channel, and dielectric-dependent PBE0 edges for the vibrating glass. The channel is two mirrored halves, whose backs are capped with hydrogen and face each other across a gap.", "check_against_measurements": {"summary": "Barriers for holes were compared with 18 photoemission values from three groups, mostly of simple oxides on GaN. A change of insulator within one group's values was 0.63 eV off, against 1.03 eV for predicting no change, but among the metal oxides alone it was hardly better than predicting no change. Barriers for electrons failed the same check (1.6 eV off, no better than no change), and oxynitrides, the interface's own dipole and the other properties are unchecked.", "properties": {"barrier for holes": {"bar": "missed, with an error in a change of 0.63 eV, where 0.5 was allowed and predicting no change gives 1.03", "least_change_taken_as_resolved": "0.65 eV"}}, "failed": {"barrier for electrons": "an error in a change of 1.63 eV, against a bar of 0.50 and 1.60 for predicting no change"}}, "known_limit": "Against 12 measured cases on GaN and SiC, ten of this method's conduction edges were within about 0.8 eV, as often high as low. MgO's was about 3 eV too low, and that of an oxide of Al and Ti 1.5 eV too high. So a change in the barrier for electrons between insulators was no better than predicting none.", "caveats": ["By our own rule, a cell is partly crystallised if its cations' strongest Bragg peak is over half a perfect crystal's. Glassy ones have 0.15 to 0.4 of it, and some lie between.", "The hybrid's gaps of these glasses can miss those of real films by about 2 eV either way. Silica's is 9.9 eV against a measured 8.9 (Afanas'ev and Stesmans, 2000), and MgO's barriers on GaN are 2.3 eV for holes and 0.1 for electrons, against a measured 1.2 and 2.8 (Supardan and colleagues, 2019)."], "quench_ps": 13.8, "partly_crystallised": false, "strongest_bragg_peak_of_the_cations": 0.307, "barriers_ev": {"electrons": 1.675, "holes": 0.361}, "r2scan_gap_at_one_k_point_ev": 1.73, "largest_force_left_ev_angstrom": 0.059, "structure_from_learned_potential": {"lattice_angstrom": [[9.567, 5.524, 0.0], [-9.567, 5.524, 0.0], [0.0, 0.0, 46.519]], "sites_fractional": [["Ga", 0.9995, 0.4992, 0.6044], ["Ga", 0.1693, 0.8345, 0.6034], ["Ga", 0.0047, 0.0029, 0.602], ["Ga", 0.1679, 0.334, 0.603], ["Ga", 0.3342, 0.6666, 0.603], ["Ga", 0.3364, 0.1663, 0.6038], ["Ga", 0.5002, 0.5008, 0.6021], ["Ga", 0.6658, 0.834, 0.6012], ["Ga", 0.5023, 0.0013, 0.6043], ["Ga", 0.6672, 0.3313, 0.6028], ["Ga", 0.8332, 0.6626, 0.6022], ["Ga", 0.8315, 0.1655, 0.6033], ["N", 0.1672, 0.6663, 0.5895], ["N", 0.3365, 0.0012, 0.5897], ["N", 0.1715, 0.1686, 0.5895], ["N", 0.3334, 0.5006, 0.589], ["N", 0.499, 0.8345, 0.5894], ["N", 0.5012, 0.333, 0.5895], ["N", 0.6674, 0.6667, 0.5889], ["N", 0.8357, 0.0013, 0.5892], ["N", 0.6658, 0.1653, 0.5891], ["N", 0.8324, 0.4971, 0.589], ["N", 0.0011, 0.8323, 0.5896], ["N", 0.9999, 0.332, 0.5896], ["Ga", 0.1666, 0.6664, 0.5476], ["Ga", 0.334, 0.0003, 0.5476], ["Ga", 0.1678, 0.1673, 0.5473], ["Ga", 0.3331, 0.5001, 0.5472], ["Ga", 0.4993, 0.8337, 0.5472], ["Ga", 0.5001, 0.3329, 0.5474], ["Ga", 0.6668, 0.6664, 0.547], ["Ga", 0.8339, 0.0008, 0.5472], ["Ga", 0.6664, 0.1663, 0.5473], ["Ga", 0.8334, 0.4993, 0.5473], ["Ga", 0.0004, 0.8331, 0.5474], ["Ga", 0.9999, 0.3333, 0.5477], ["N", 0.0, 0.5, 0.5336], ["N", 0.1667, 0.8333, 0.5336], ["N", 0.0, 0.0, 0.5336], ["N", 0.1667, 0.3333, 0.5336], ["N", 0.3333, 0.6667, 0.5336], ["N", 0.3333, 0.1667, 0.5336], ["N", 0.5, 0.5, 0.5336], ["N", 0.6667, 0.8333, 0.5336], ["N", 0.5, 0.0, 0.5336], ["N", 0.6667, 0.3333, 0.5336], ["N", 0.8333, 0.6667, 0.5336], ["N", 0.8333, 0.1667, 0.5336], ["Ga", 0.0, 0.5, 0.4915], ["Ga", 0.1667, 0.8333, 0.4915], ["Ga", 0.0, 0.0, 0.4915], ["Ga", 0.1667, 0.3333, 0.4915], ["Ga", 0.3333, 0.6667, 0.4915], ["Ga", 0.3333, 0.1667, 0.4915], ["Ga", 0.5, 0.5, 0.4915], ["Ga", 0.6667, 0.8333, 0.4915], ["Ga", 0.5, 0.0, 0.4915], ["Ga", 0.6667, 0.3333, 0.4915], ["Ga", 0.8333, 0.6667, 0.4915], ["Ga", 0.8333, 0.1667, 0.4915], ["N", 0.1667, 0.6667, 0.4777], ["N", 0.3333, 1.0, 0.4777], ["N", 0.1667, 0.1667, 0.4777], ["N", 0.3333, 0.5, 0.4777], ["N", 0.5, 0.8333, 0.4777], ["N", 0.5, 0.3333, 0.4777], ["N", 0.6667, 0.6667, 0.4777], ["N", 0.8333, 1.0, 0.4777], ["N", 0.6667, 0.1667, 0.4777], ["N", 0.8333, 0.5, 0.4777], ["N", 0.0, 0.8333, 0.4777], ["N", 1.0, 0.3333, 0.4777], ["Ga", 0.1667, 0.6667, 0.4357], ["Ga", 0.3333, 1.0, 0.4357], ["Ga", 0.1667, 0.1667, 0.4357], ["Ga", 0.3333, 0.5, 0.4357], ["Ga", 0.5, 0.8333, 0.4357], ["Ga", 0.5, 0.3333, 0.4357], ["Ga", 0.6667, 0.6667, 0.4357], ["Ga", 0.8333, 1.0, 0.4357], ["Ga", 0.6667, 0.1667, 0.4357], ["Ga", 0.8333, 0.5, 0.4357], ["Ga", 0.0, 0.8333, 0.4357], ["Ga", 1.0, 0.3333, 0.4357], ["N", 0.0, 0.5, 0.4219], ["N", 0.1667, 0.8333, 0.4219], ["N", 0.0, 0.0, 0.4219], ["N", 0.1667, 0.3333, 0.4219], ["N", 0.3333, 0.6667, 0.4219], ["N", 0.3333, 0.1667, 0.4219], ["N", 0.5, 0.5, 0.4219], ["N", 0.6667, 0.8333, 0.4219], ["N", 0.5, 0.0, 0.4219], ["N", 0.6667, 0.3333, 0.4219], ["N", 0.8333, 0.6667, 0.4219], ["N", 0.8333, 0.1667, 0.4219], ["Ga", 0.0, 0.5, 0.3798], ["Ga", 0.1667, 0.8333, 0.3798], ["Ga", 0.0, 0.0, 0.3798], ["Ga", 0.1667, 0.3333, 0.3798], ["Ga", 0.3333, 0.6667, 0.3798], ["Ga", 0.3333, 0.1667, 0.3798], ["Ga", 0.5, 0.5, 0.3798], ["Ga", 0.6667, 0.8333, 0.3798], ["Ga", 0.5, 0.0, 0.3798], ["Ga", 0.6667, 0.3333, 0.3798], ["Ga", 0.8333, 0.6667, 0.3798], ["Ga", 0.8333, 0.1667, 0.3798], ["N", 0.1667, 0.6667, 0.3661], ["N", 0.3333, 1.0, 0.3661], ["N", 0.1667, 0.1667, 0.3661], ["N", 0.3333, 0.5, 0.3661], ["N", 0.5, 0.8333, 0.3661], ["N", 0.5, 0.3333, 0.3661], ["N", 0.6667, 0.6667, 0.3661], ["N", 0.8333, 1.0, 0.3661], ["N", 0.6667, 0.1667, 0.3661], ["N", 0.8333, 0.5, 0.3661], ["N", 0.0, 0.8333, 0.3661], ["N", 1.0, 0.3333, 0.3661], ["H", 0.3333, 1.0, 0.3441], ["H", 0.1667, 0.1667, 0.3441], ["H", 0.3333, 0.5, 0.3441], ["H", 0.5, 0.8333, 0.3441], ["H", 0.6667, 0.6667, 0.3441], ["H", 0.6667, 0.1667, 0.3441], ["H", 0.8333, 0.5, 0.3441], ["H", 0.0, 0.8333, 0.3441], ["H", 1.0, 0.3333, 0.3441], ["Ga", 0.9971, 0.4965, 0.0005], ["Ga", 0.1622, 0.8286, 0.0022], ["Ga", 0.0009, 0.9963, 0.9957], ["Ga", 0.1594, 0.3269, 0.0008], ["Ga", 0.3324, 0.6657, 0.0002], ["Ga", 0.3336, 0.1663, 0.9986], ["Ga", 0.4979, 0.498, 0.9994], ["Ga", 0.6655, 0.8301, 0.001], ["Ga", 0.4963, 0.998, 0.0025], ["Ga", 0.665, 0.336, 0.0004], ["Ga", 0.8334, 0.6651, 0.0013], ["Ga", 0.8249, 0.1635, 0.9994], ["N", 0.1661, 0.6622, 0.0142], ["N", 0.3302, 0.9987, 0.014], ["N", 0.1639, 0.1618, 0.0125], ["N", 0.3299, 0.4975, 0.0127], ["N", 0.4979, 0.8306, 0.0142], ["N", 0.4959, 0.333, 0.014], ["N", 0.6637, 0.6631, 0.014], ["N", 0.8346, 0.9994, 0.0115], ["N", 0.6625, 0.1654, 0.0147], ["N", 0.8334, 0.4996, 0.0148], ["N", 0.9972, 0.8337, 0.014], ["N", 0.9931, 0.3278, 0.0138], ["Ga", 0.1666, 0.6657, 0.0561], ["Ga", 0.3331, 0.0007, 0.056], ["Ga", 0.1662, 0.1651, 0.055], ["Ga", 0.3333, 0.4997, 0.0555], ["Ga", 0.4997, 0.8328, 0.0563], ["Ga", 0.4993, 0.3331, 0.0557], ["Ga", 0.6661, 0.6657, 0.0559], ["Ga", 0.8349, 0.0006, 0.0548], ["Ga", 0.667, 0.1672, 0.0562], ["Ga", 0.8334, 0.4998, 0.0562], ["Ga", 0.9993, 0.8342, 0.0558], ["Ga", 0.9989, 0.3326, 0.0558], ["N", 0.0, 0.5, 0.0696], ["N", 0.1667, 0.8333, 0.0696], ["N", 0.0, 0.0, 0.0696], ["N", 0.1667, 0.3333, 0.0696], ["N", 0.3333, 0.6667, 0.0696], ["N", 0.3333, 0.1667, 0.0696], ["N", 0.5, 0.5, 0.0696], ["N", 0.6667, 0.8333, 0.0696], ["N", 0.5, 0.0, 0.0696], ["N", 0.6667, 0.3333, 0.0696], ["N", 0.8333, 0.6667, 0.0696], ["N", 0.8333, 0.1667, 0.0696], ["Ga", 0.0, 0.5, 0.1117], ["Ga", 0.1667, 0.8333, 0.1117], ["Ga", 0.0, 0.0, 0.1117], ["Ga", 0.1667, 0.3333, 0.1117], ["Ga", 0.3333, 0.6667, 0.1117], ["Ga", 0.3333, 0.1667, 0.1117], ["Ga", 0.5, 0.5, 0.1117], ["Ga", 0.6667, 0.8333, 0.1117], ["Ga", 0.5, 0.0, 0.1117], ["Ga", 0.6667, 0.3333, 0.1117], ["Ga", 0.8333, 0.6667, 0.1117], ["Ga", 0.8333, 0.1667, 0.1117], ["N", 0.1667, 0.6667, 0.1254], ["N", 0.3333, 1.0, 0.1254], ["N", 0.1667, 0.1667, 0.1254], ["N", 0.3333, 0.5, 0.1254], ["N", 0.5, 0.8333, 0.1254], ["N", 0.5, 0.3333, 0.1254], ["N", 0.6667, 0.6667, 0.1254], ["N", 0.8333, 1.0, 0.1254], ["N", 0.6667, 0.1667, 0.1254], ["N", 0.8333, 0.5, 0.1254], ["N", 0.0, 0.8333, 0.1254], ["N", 1.0, 0.3333, 0.1254], ["Ga", 0.1667, 0.6667, 0.1675], ["Ga", 0.3333, 1.0, 0.1675], ["Ga", 0.1667, 0.1667, 0.1675], ["Ga", 0.3333, 0.5, 0.1675], ["Ga", 0.5, 0.8333, 0.1675], ["Ga", 0.5, 0.3333, 0.1675], ["Ga", 0.6667, 0.6667, 0.1675], ["Ga", 0.8333, 1.0, 0.1675], ["Ga", 0.6667, 0.1667, 0.1675], ["Ga", 0.8333, 0.5, 0.1675], ["Ga", 0.0, 0.8333, 0.1675], ["Ga", 1.0, 0.3333, 0.1675], ["N", 0.0, 0.5, 0.1813], ["N", 0.1667, 0.8333, 0.1813], ["N", 0.0, 0.0, 0.1813], ["N", 0.1667, 0.3333, 0.1813], ["N", 0.3333, 0.6667, 0.1813], ["N", 0.3333, 0.1667, 0.1813], ["N", 0.5, 0.5, 0.1813], ["N", 0.6667, 0.8333, 0.1813], ["N", 0.5, 0.0, 0.1813], ["N", 0.6667, 0.3333, 0.1813], ["N", 0.8333, 0.6667, 0.1813], ["N", 0.8333, 0.1667, 0.1813], ["Ga", 0.0, 0.5, 0.2233], ["Ga", 0.1667, 0.8333, 0.2233], ["Ga", 0.0, 0.0, 0.2233], ["Ga", 0.1667, 0.3333, 0.2233], ["Ga", 0.3333, 0.6667, 0.2233], ["Ga", 0.3333, 0.1667, 0.2233], ["Ga", 0.5, 0.5, 0.2233], ["Ga", 0.6667, 0.8333, 0.2233], ["Ga", 0.5, 0.0, 0.2233], ["Ga", 0.6667, 0.3333, 0.2233], ["Ga", 0.8333, 0.6667, 0.2233], ["Ga", 0.8333, 0.1667, 0.2233], ["N", 0.1667, 0.6667, 0.2371], ["N", 0.3333, 1.0, 0.2371], ["N", 0.1667, 0.1667, 0.2371], ["N", 0.3333, 0.5, 0.2371], ["N", 0.5, 0.8333, 0.2371], ["N", 0.5, 0.3333, 0.2371], ["N", 0.6667, 0.6667, 0.2371], ["N", 0.8333, 1.0, 0.2371], ["N", 0.6667, 0.1667, 0.2371], ["N", 0.8333, 0.5, 0.2371], ["N", 0.0, 0.8333, 0.2371], ["N", 1.0, 0.3333, 0.2371], ["H", 0.3333, 1.0, 0.259], ["H", 0.1667, 0.1667, 0.259], ["H", 0.3333, 0.5, 0.259], ["H", 0.5, 0.8333, 0.259], ["H", 0.6667, 0.6667, 0.259], ["H", 0.6667, 0.1667, 0.259], ["H", 0.8333, 0.5, 0.259], ["H", 0.0, 0.8333, 0.259], ["H", 1.0, 0.3333, 0.259], ["O", 0.1639, 0.3293, 0.6432], ["O", 0.0186, 0.6388, 0.9073], ["O", 0.2007, 0.0392, 0.6972], ["O", 0.6404, 0.8087, 0.9614], ["Al", 0.5124, 0.8416, 0.947], ["O", 0.4424, 0.8591, 0.7443], ["O", 0.3507, 0.683, 0.9574], ["O", 0.3354, 0.07, 0.8091], ["N", 0.0202, 0.1971, 0.6948], ["N", 0.6762, 0.5018, 0.9122], ["N", 0.9574, 0.1321, 0.9056], ["Sc", 0.6286, 0.4571, 0.7693], ["Sc", 0.0302, 0.4872, 0.8805], ["O", 0.5486, 0.9537, 0.8161], ["Sc", 0.3306, 0.996, 0.6699], ["N", 0.3573, 0.5833, 0.7989], ["Al", 0.6364, 0.1684, 0.9482], ["Sc", 0.3382, 0.4999, 0.6689], ["O", 0.7275, 0.5885, 0.8028], ["Sc", 0.2075, 0.9812, 0.9379], ["O", 0.9623, 0.4465, 0.8006], ["Sc", 0.5029, 0.3487, 0.6643], ["Sc", 0.8497, 0.5202, 0.6686], ["O", 0.2881, 0.8241, 0.7976], ["Al", 0.967, 0.9746, 0.9189], ["O", 0.8204, 0.6784, 0.7422], ["O", 0.6619, 0.8007, 0.7988], ["O", 0.1723, 0.5042, 0.6888], ["O", 0.1014, 0.6337, 0.8505], ["O", 0.5066, 0.6578, 0.6903], ["O", 0.0175, 0.6815, 0.6928], ["O", 0.9498, 0.7662, 0.853], ["O", 0.5607, 0.8844, 0.9108], ["O", 0.1602, 0.8572, 0.7424], ["O", 0.0211, 0.9853, 0.9559], ["O", 0.1986, 0.8454, 0.6427], ["O", 0.8075, 0.3187, 0.6877], ["Sc", 0.9742, 0.2887, 0.935], ["Sc", 0.7556, 0.9963, 0.8885], ["Sc", 0.759, 0.6295, 0.8764], ["O", 0.9931, 0.7057, 0.7875], ["Sc", 0.6741, 0.3045, 0.7209], ["O", 0.8242, 0.6598, 0.6424], ["O", 0.5499, 0.5763, 0.7528], ["Al", 0.7147, 0.9609, 0.8176], ["N", 0.1115, 0.552, 0.747], ["O", 0.0069, 0.0021, 0.642], ["O", 0.6639, 0.4728, 0.695], ["O", 0.533, 0.1279, 0.6948], ["Sc", 0.163, 0.6699, 0.9376], ["Sc", 0.3024, 0.2135, 0.7297], ["O", 0.491, 0.4995, 0.9582], ["O", 0.1434, 0.3281, 0.9612], ["O", 0.6601, 0.9701, 0.6982], ["O", 0.1907, 0.1168, 0.767], ["Sc", 0.9953, 0.9677, 0.8479], ["Sc", 0.989, 0.3247, 0.6649], ["Sc", 0.17, 0.9142, 0.7831], ["Al", 0.3804, 0.481, 0.7704], ["Sc", 0.6517, 0.6386, 0.7142], ["Al", 0.6715, 0.1762, 0.6622], ["Sc", 0.2378, 0.7394, 0.7286], ["O", 0.1524, 0.4813, 0.9147], ["O", 0.5966, 0.607, 0.8574], ["O", 0.7995, 0.824, 0.9077], ["Al", 0.975, 0.5519, 0.7684], ["O", 0.3423, 0.1625, 0.6445], ["O", 0.84, 0.0983, 0.797], ["O", 0.4455, 0.3934, 0.7952], ["Al", 0.3895, 0.9566, 0.8231], ["O", 0.9133, 0.9579, 0.7518], ["O", 0.5215, 0.0144, 0.6451], ["N", 0.66, 0.3338, 0.9605], ["O", 0.1741, 0.1573, 0.8485], ["O", 0.679, 0.1404, 0.7434], ["Al", 0.008, 0.1078, 0.7776], ["Sc", 0.4411, 0.7882, 0.7854], ["Sc", 0.1466, 0.4489, 0.8153], ["O", 0.0006, 0.5004, 0.9607], ["O", 0.2839, 0.8588, 0.9145], ["Sc", 0.8367, 0.7812, 0.78], ["O", 0.8151, 0.1755, 0.6429], ["Sc", 0.6858, 0.6712, 0.9382], ["O", 0.1566, 0.8137, 0.9633], ["O", 0.1153, 0.3869, 0.8574], ["O", 0.3265, 0.3443, 0.9104], ["O", 0.831, 0.8371, 0.698], ["Sc", 0.5562, 0.6013, 0.8179], ["O", 0.3425, 0.162, 0.9588], ["O", 0.1265, 0.2733, 0.7987], ["O", 0.5032, 0.2908, 0.7416], ["O", 0.6648, 0.108, 0.8735], ["O", 0.6682, 0.8372, 0.6409], ["N", 0.1064, 0.9664, 0.8989], ["Sc", 0.995, 0.8203, 0.7177], ["Sc", 0.698, 0.2992, 0.8841], ["Sc", 0.4652, 0.9815, 0.8926], ["O", 0.8232, 0.6553, 0.9616], ["Sc", 0.2704, 0.2091, 0.808], ["O", 0.809, 0.4681, 0.8591], ["Sc", 0.5206, 0.8258, 0.6686], ["O", 0.005, 0.9577, 0.804], ["O", 0.6565, 0.3186, 0.6437], ["Sc", 0.1669, 0.6672, 0.6638], ["Sc", 0.1117, 0.3852, 0.7266], ["O", 0.3443, 0.6672, 0.6435], ["O", 0.5163, 0.9938, 0.9618], ["Sc", 0.8306, 0.2446, 0.7737], ["O", 0.3427, 0.8314, 0.6898], ["Al", 0.5523, 0.0025, 0.7212], ["Sc", 0.3011, 0.4652, 0.9379], ["Sc", 0.152, 0.159, 0.6692], ["Sc", 0.137, 0.8128, 0.8797], ["O", 0.7977, 0.1699, 0.9589], ["Sc", 0.4974, 0.3348, 0.9336], ["O", 0.9629, 0.2156, 0.7507], ["O", 0.4819, 0.4832, 0.6415], ["Sc", 0.9362, 0.6009, 0.8273], ["O", 0.3389, 0.928, 0.8591], ["O", 0.3402, 0.3269, 0.6888], ["O", 0.541, 0.1705, 0.9149], ["O", 0.794, 0.4169, 0.7577], ["N", 0.9968, 0.5052, 0.6444], ["O", 0.8566, 0.3504, 0.9096], ["Sc", 0.8626, 0.0497, 0.718], ["O", 0.8025, 0.9564, 0.8495], ["Sc", 0.8328, 0.5, 0.9382], ["Sc", 0.8345, 0.8362, 0.6561], ["Sc", 0.1592, 0.2589, 0.8821], ["O", 0.2741, 0.3774, 0.7425]]}, "structure_after_r2scan": {"lattice_angstrom": [[9.567, 5.524, 0.0], [-9.567, 5.524, 0.0], [0.0, 0.0, 46.519]], "sites_fractional": [["Ga", 0.9999, 0.5005, 0.6046], ["Ga", 0.1704, 0.8354, 0.6037], ["Ga", 0.0051, 0.0033, 0.6023], ["Ga", 0.1677, 0.3343, 0.6033], ["Ga", 0.3344, 0.6673, 0.6033], ["Ga", 0.3366, 0.167, 0.6041], ["Ga", 0.5, 0.5011, 0.6023], ["Ga", 0.666, 0.8348, 0.6016], ["Ga", 0.5028, 0.0024, 0.6046], ["Ga", 0.6673, 0.3323, 0.603], ["Ga", 0.8332, 0.6639, 0.6025], ["Ga", 0.8318, 0.1666, 0.6036], ["N", 0.1681, 0.6675, 0.5896], ["N", 0.3372, 0.0022, 0.5898], ["N", 0.1717, 0.1692, 0.5897], ["N", 0.3332, 0.5011, 0.5892], ["N", 0.4994, 0.8355, 0.5896], ["N", 0.5013, 0.3337, 0.5896], ["N", 0.6673, 0.6675, 0.5891], ["N", 0.836, 0.0021, 0.5894], ["N", 0.6664, 0.1664, 0.5892], ["N", 0.8324, 0.4983, 0.5893], ["N", 0.0018, 0.8331, 0.5898], ["N", 0.0001, 0.3327, 0.5898], ["Ga", 0.1666, 0.6666, 0.5478], ["Ga", 0.3342, 0.0004, 0.5478], ["Ga", 0.1679, 0.1675, 0.5476], ["Ga", 0.333, 0.5002, 0.5474], ["Ga", 0.4993, 0.8339, 0.5475], ["Ga", 0.5001, 0.333, 0.5476], ["Ga", 0.6668, 0.6666, 0.5472], ["Ga", 0.834, 0.001, 0.5474], ["Ga", 0.6664, 0.1664, 0.5475], ["Ga", 0.8334, 0.4995, 0.5475], ["Ga", 0.0006, 0.8331, 0.5476], ["Ga", 0.9999, 0.3335, 0.5479], ["N", 0.0, 0.5, 0.5336], ["N", 0.1667, 0.8333, 0.5336], ["N", 0.0, 0.0, 0.5336], ["N", 0.1667, 0.3333, 0.5336], ["N", 0.3333, 0.6667, 0.5336], ["N", 0.3333, 0.1667, 0.5336], ["N", 0.5, 0.5, 0.5336], ["N", 0.6667, 0.8333, 0.5336], ["N", 0.5, 0.0, 0.5336], ["N", 0.6667, 0.3333, 0.5336], ["N", 0.8333, 0.6667, 0.5336], ["N", 0.8333, 0.1667, 0.5336], ["Ga", 0.0, 0.5, 0.4915], ["Ga", 0.1667, 0.8333, 0.4915], ["Ga", 0.0, 0.0, 0.4915], ["Ga", 0.1667, 0.3333, 0.4915], ["Ga", 0.3333, 0.6667, 0.4915], ["Ga", 0.3333, 0.1667, 0.4915], ["Ga", 0.5, 0.5, 0.4915], ["Ga", 0.6667, 0.8333, 0.4915], ["Ga", 0.5, 0.0, 0.4915], ["Ga", 0.6667, 0.3333, 0.4915], ["Ga", 0.8333, 0.6667, 0.4915], ["Ga", 0.8333, 0.1667, 0.4915], ["N", 0.1667, 0.6667, 0.4777], ["N", 0.3333, 1.0, 0.4777], ["N", 0.1667, 0.1667, 0.4777], ["N", 0.3333, 0.5, 0.4777], ["N", 0.5, 0.8333, 0.4777], ["N", 0.5, 0.3333, 0.4777], ["N", 0.6667, 0.6667, 0.4777], ["N", 0.8333, 1.0, 0.4777], ["N", 0.6667, 0.1667, 0.4777], ["N", 0.8333, 0.5, 0.4777], ["N", 0.0, 0.8333, 0.4777], ["N", 1.0, 0.3333, 0.4777], ["Ga", 0.1667, 0.6667, 0.4357], ["Ga", 0.3333, 1.0, 0.4357], ["Ga", 0.1667, 0.1667, 0.4357], ["Ga", 0.3333, 0.5, 0.4357], ["Ga", 0.5, 0.8333, 0.4357], ["Ga", 0.5, 0.3333, 0.4357], ["Ga", 0.6667, 0.6667, 0.4357], ["Ga", 0.8333, 1.0, 0.4357], ["Ga", 0.6667, 0.1667, 0.4357], ["Ga", 0.8333, 0.5, 0.4357], ["Ga", 0.0, 0.8333, 0.4357], ["Ga", 1.0, 0.3333, 0.4357], ["N", 0.0, 0.5, 0.4219], ["N", 0.1667, 0.8333, 0.4219], ["N", 0.0, 0.0, 0.4219], ["N", 0.1667, 0.3333, 0.4219], ["N", 0.3333, 0.6667, 0.4219], ["N", 0.3333, 0.1667, 0.4219], ["N", 0.5, 0.5, 0.4219], ["N", 0.6667, 0.8333, 0.4219], ["N", 0.5, 0.0, 0.4219], ["N", 0.6667, 0.3333, 0.4219], ["N", 0.8333, 0.6667, 0.4219], ["N", 0.8333, 0.1667, 0.4219], ["Ga", 0.0, 0.5, 0.3798], ["Ga", 0.1667, 0.8333, 0.3798], ["Ga", 0.0, 0.0, 0.3798], ["Ga", 0.1667, 0.3333, 0.3798], ["Ga", 0.3333, 0.6667, 0.3798], ["Ga", 0.3333, 0.1667, 0.3798], ["Ga", 0.5, 0.5, 0.3798], ["Ga", 0.6667, 0.8333, 0.3798], ["Ga", 0.5, 0.0, 0.3798], ["Ga", 0.6667, 0.3333, 0.3798], ["Ga", 0.8333, 0.6667, 0.3798], ["Ga", 0.8333, 0.1667, 0.3798], ["N", 0.1667, 0.6667, 0.3661], ["N", 0.3333, 1.0, 0.3661], ["N", 0.1667, 0.1667, 0.3661], ["N", 0.3333, 0.5, 0.3661], ["N", 0.5, 0.8333, 0.3661], ["N", 0.5, 0.3333, 0.3661], ["N", 0.6667, 0.6667, 0.3661], ["N", 0.8333, 1.0, 0.3661], ["N", 0.6667, 0.1667, 0.3661], ["N", 0.8333, 0.5, 0.3661], ["N", 0.0, 0.8333, 0.3661], ["N", 1.0, 0.3333, 0.3661], ["H", 0.3333, 1.0, 0.3441], ["H", 0.1667, 0.1667, 0.3441], ["H", 0.3333, 0.5, 0.3441], ["H", 0.5, 0.8333, 0.3441], ["H", 0.6667, 0.6667, 0.3441], ["H", 0.6667, 0.1667, 0.3441], ["H", 0.8333, 0.5, 0.3441], ["H", 0.0, 0.8333, 0.3441], ["H", 1.0, 0.3333, 0.3441], ["Ga", 0.9991, 0.4986, 0.0003], ["Ga", 0.1638, 0.8304, 0.0019], ["Ga", 0.0029, 0.9982, 0.9957], ["Ga", 0.1614, 0.3289, 0.0005], ["Ga", 0.3345, 0.6678, 0.9999], ["Ga", 0.3353, 0.1682, 0.9985], ["Ga", 0.4998, 0.4999, 0.9991], ["Ga", 0.6673, 0.8318, 0.0008], ["Ga", 0.4983, 0.0001, 0.0024], ["Ga", 0.6668, 0.3381, 0.0001], ["Ga", 0.8354, 0.6671, 0.001], ["Ga", 0.8267, 0.1655, 0.9991], ["N", 0.1682, 0.6642, 0.0141], ["N", 0.3319, 0.0003, 0.0139], ["N", 0.1657, 0.1638, 0.0125], ["N", 0.3319, 0.4996, 0.0126], ["N", 0.4997, 0.8325, 0.0141], ["N", 0.4976, 0.3349, 0.0138], ["N", 0.6656, 0.6649, 0.0139], ["N", 0.8362, 0.0013, 0.0115], ["N", 0.6645, 0.1673, 0.0146], ["N", 0.8355, 0.5017, 0.0147], ["N", 0.999, 0.8354, 0.014], ["N", 0.995, 0.3296, 0.0137], ["Ga", 0.1669, 0.666, 0.056], ["Ga", 0.3332, 0.0008, 0.0559], ["Ga", 0.1663, 0.1653, 0.0549], ["Ga", 0.3334, 0.4999, 0.0553], ["Ga", 0.4998, 0.833, 0.0561], ["Ga", 0.4994, 0.3334, 0.0555], ["Ga", 0.6663, 0.6658, 0.0558], ["Ga", 0.8351, 0.0009, 0.0547], ["Ga", 0.6671, 0.1674, 0.0561], ["Ga", 0.8336, 0.5002, 0.056], ["Ga", 0.9994, 0.8343, 0.0557], ["Ga", 0.9989, 0.3327, 0.0556], ["N", 0.0, 0.5, 0.0696], ["N", 0.1667, 0.8333, 0.0696], ["N", 0.0, 0.0, 0.0696], ["N", 0.1667, 0.3333, 0.0696], ["N", 0.3333, 0.6667, 0.0696], ["N", 0.3333, 0.1667, 0.0696], ["N", 0.5, 0.5, 0.0696], ["N", 0.6667, 0.8333, 0.0696], ["N", 0.5, 0.0, 0.0696], ["N", 0.6667, 0.3333, 0.0696], ["N", 0.8333, 0.6667, 0.0696], ["N", 0.8333, 0.1667, 0.0696], ["Ga", 0.0, 0.5, 0.1117], ["Ga", 0.1667, 0.8333, 0.1117], ["Ga", 0.0, 0.0, 0.1117], ["Ga", 0.1667, 0.3333, 0.1117], ["Ga", 0.3333, 0.6667, 0.1117], ["Ga", 0.3333, 0.1667, 0.1117], ["Ga", 0.5, 0.5, 0.1117], ["Ga", 0.6667, 0.8333, 0.1117], ["Ga", 0.5, 0.0, 0.1117], ["Ga", 0.6667, 0.3333, 0.1117], ["Ga", 0.8333, 0.6667, 0.1117], ["Ga", 0.8333, 0.1667, 0.1117], ["N", 0.1667, 0.6667, 0.1254], ["N", 0.3333, 1.0, 0.1254], ["N", 0.1667, 0.1667, 0.1254], ["N", 0.3333, 0.5, 0.1254], ["N", 0.5, 0.8333, 0.1254], ["N", 0.5, 0.3333, 0.1254], ["N", 0.6667, 0.6667, 0.1254], ["N", 0.8333, 1.0, 0.1254], ["N", 0.6667, 0.1667, 0.1254], ["N", 0.8333, 0.5, 0.1254], ["N", 0.0, 0.8333, 0.1254], ["N", 1.0, 0.3333, 0.1254], ["Ga", 0.1667, 0.6667, 0.1675], ["Ga", 0.3333, 1.0, 0.1675], ["Ga", 0.1667, 0.1667, 0.1675], ["Ga", 0.3333, 0.5, 0.1675], ["Ga", 0.5, 0.8333, 0.1675], ["Ga", 0.5, 0.3333, 0.1675], ["Ga", 0.6667, 0.6667, 0.1675], ["Ga", 0.8333, 1.0, 0.1675], ["Ga", 0.6667, 0.1667, 0.1675], ["Ga", 0.8333, 0.5, 0.1675], ["Ga", 0.0, 0.8333, 0.1675], ["Ga", 1.0, 0.3333, 0.1675], ["N", 0.0, 0.5, 0.1813], ["N", 0.1667, 0.8333, 0.1813], ["N", 0.0, 0.0, 0.1813], ["N", 0.1667, 0.3333, 0.1813], ["N", 0.3333, 0.6667, 0.1813], ["N", 0.3333, 0.1667, 0.1813], ["N", 0.5, 0.5, 0.1813], ["N", 0.6667, 0.8333, 0.1813], ["N", 0.5, 0.0, 0.1813], ["N", 0.6667, 0.3333, 0.1813], ["N", 0.8333, 0.6667, 0.1813], ["N", 0.8333, 0.1667, 0.1813], ["Ga", 0.0, 0.5, 0.2233], ["Ga", 0.1667, 0.8333, 0.2233], ["Ga", 0.0, 0.0, 0.2233], ["Ga", 0.1667, 0.3333, 0.2233], ["Ga", 0.3333, 0.6667, 0.2233], ["Ga", 0.3333, 0.1667, 0.2233], ["Ga", 0.5, 0.5, 0.2233], ["Ga", 0.6667, 0.8333, 0.2233], ["Ga", 0.5, 0.0, 0.2233], ["Ga", 0.6667, 0.3333, 0.2233], ["Ga", 0.8333, 0.6667, 0.2233], ["Ga", 0.8333, 0.1667, 0.2233], ["N", 0.1667, 0.6667, 0.2371], ["N", 0.3333, 1.0, 0.2371], ["N", 0.1667, 0.1667, 0.2371], ["N", 0.3333, 0.5, 0.2371], ["N", 0.5, 0.8333, 0.2371], ["N", 0.5, 0.3333, 0.2371], ["N", 0.6667, 0.6667, 0.2371], ["N", 0.8333, 1.0, 0.2371], ["N", 0.6667, 0.1667, 0.2371], ["N", 0.8333, 0.5, 0.2371], ["N", 0.0, 0.8333, 0.2371], ["N", 1.0, 0.3333, 0.2371], ["H", 0.3333, 1.0, 0.259], ["H", 0.1667, 0.1667, 0.259], ["H", 0.3333, 0.5, 0.259], ["H", 0.5, 0.8333, 0.259], ["H", 0.6667, 0.6667, 0.259], ["H", 0.6667, 0.1667, 0.259], ["H", 0.8333, 0.5, 0.259], ["H", 0.0, 0.8333, 0.259], ["H", 1.0, 0.3333, 0.259], ["O", 0.1635, 0.3297, 0.6434], ["O", 0.0209, 0.6418, 0.9074], ["O", 0.2051, 0.0431, 0.6975], ["O", 0.6428, 0.8113, 0.9613], ["Al", 0.5159, 0.8458, 0.9469], ["O", 0.4466, 0.8611, 0.7448], ["O", 0.3542, 0.6869, 0.9574], ["O", 0.3381, 0.0732, 0.8095], ["N", 0.0209, 0.1964, 0.6951], ["N", 0.6792, 0.5035, 0.912], ["N", 0.961, 0.1365, 0.9056], ["Sc", 0.6336, 0.4629, 0.7693], ["Sc", 0.0315, 0.4894, 0.8803], ["O", 0.5521, 0.958, 0.8167], ["Sc", 0.3323, 0.9975, 0.6703], ["N", 0.3606, 0.5857, 0.7994], ["Al", 0.6394, 0.1716, 0.9481], ["Sc", 0.3389, 0.5013, 0.6692], ["O", 0.7305, 0.5919, 0.8034], ["Sc", 0.2101, 0.984, 0.9376], ["O", 0.9629, 0.4472, 0.801], ["Sc", 0.5035, 0.3505, 0.6648], ["Sc", 0.8499, 0.523, 0.6688], ["O", 0.2921, 0.8278, 0.7975], ["Al", 0.9702, 0.9788, 0.919], ["O", 0.8191, 0.6782, 0.7429], ["O", 0.6635, 0.8035, 0.7993], ["O", 0.1724, 0.504, 0.6891], ["O", 0.1022, 0.636, 0.8506], ["O", 0.5075, 0.6593, 0.6904], ["O", 0.0159, 0.6825, 0.6927], ["O", 0.954, 0.7705, 0.8531], ["O", 0.564, 0.89, 0.911], ["O", 0.1619, 0.858, 0.7426], ["O", 0.0237, 0.988, 0.9561], ["O", 0.2019, 0.8464, 0.6428], ["O", 0.8084, 0.3207, 0.6876], ["Sc", 0.9781, 0.2941, 0.9349], ["Sc", 0.7586, 0.0026, 0.8886], ["Sc", 0.7649, 0.6368, 0.8766], ["O", 0.9954, 0.7076, 0.7876], ["Sc", 0.6766, 0.3071, 0.7213], ["O", 0.8239, 0.6623, 0.6426], ["O", 0.5512, 0.5797, 0.753], ["Al", 0.7172, 0.964, 0.8179], ["N", 0.1129, 0.5532, 0.7474], ["O", 0.0086, 0.0029, 0.6422], ["O", 0.6658, 0.4759, 0.6951], ["O", 0.5364, 0.1294, 0.695], ["Sc", 0.1668, 0.6738, 0.9372], ["Sc", 0.3052, 0.2159, 0.7301], ["O", 0.4939, 0.5025, 0.9581], ["O", 0.1473, 0.3329, 0.9611], ["O", 0.6615, 0.9707, 0.6988], ["O", 0.1932, 0.1183, 0.7674], ["Sc", 0.9976, 0.9718, 0.8481], ["Sc", 0.9896, 0.3265, 0.6655], ["Sc", 0.1731, 0.917, 0.7833], ["Al", 0.3833, 0.4834, 0.7708], ["Sc", 0.6527, 0.6409, 0.7144], ["Al", 0.6725, 0.179, 0.6624], ["Sc", 0.2414, 0.7414, 0.7295], ["O", 0.1556, 0.4858, 0.9148], ["O", 0.6021, 0.6156, 0.8581], ["O", 0.8026, 0.8278, 0.9078], ["Al", 0.9772, 0.5527, 0.7689], ["O", 0.3435, 0.1641, 0.6447], ["O", 0.8426, 0.0987, 0.7968], ["O", 0.4496, 0.3969, 0.7955], ["Al", 0.3922, 0.9596, 0.8231], ["O", 0.9175, 0.9588, 0.7522], ["O", 0.5228, 0.0168, 0.6453], ["N", 0.6635, 0.3373, 0.9604], ["O", 0.1759, 0.1608, 0.8485], ["O", 0.6807, 0.1432, 0.7439], ["Al", 0.0105, 0.1098, 0.778], ["Sc", 0.4461, 0.7908, 0.786], ["Sc", 0.1491, 0.4518, 0.8155], ["O", 0.0044, 0.5036, 0.9607], ["O", 0.2863, 0.8621, 0.9144], ["Sc", 0.8391, 0.7848, 0.7806], ["O", 0.8156, 0.1781, 0.643], ["Sc", 0.6884, 0.6743, 0.938], ["O", 0.1592, 0.8163, 0.9631], ["O", 0.1158, 0.3884, 0.8577], ["O", 0.3297, 0.3482, 0.9104], ["O", 0.8332, 0.8385, 0.6985], ["Sc", 0.5594, 0.6042, 0.8184], ["O", 0.3452, 0.1648, 0.9589], ["O", 0.1282, 0.2756, 0.7988], ["O", 0.5067, 0.2954, 0.7417], ["O", 0.6668, 0.1134, 0.8737], ["O", 0.6692, 0.8398, 0.6412], ["N", 0.1087, 0.9698, 0.899], ["Sc", 0.9947, 0.8188, 0.7185], ["Sc", 0.7003, 0.3052, 0.8843], ["Sc", 0.4681, 0.9861, 0.8922], ["O", 0.8251, 0.6581, 0.9615], ["Sc", 0.2733, 0.2129, 0.8081], ["O", 0.8108, 0.4719, 0.8592], ["Sc", 0.521, 0.8277, 0.6692], ["O", 0.0065, 0.9597, 0.8044], ["O", 0.6571, 0.321, 0.6438], ["Sc", 0.1675, 0.6684, 0.6646], ["Sc", 0.1141, 0.3865, 0.7272], ["O", 0.3446, 0.6684, 0.6437], ["O", 0.5203, 0.9977, 0.9619], ["Sc", 0.8333, 0.2465, 0.7741], ["O", 0.3425, 0.8321, 0.6902], ["Al", 0.5556, 0.0051, 0.7219], ["Sc", 0.3046, 0.4695, 0.9376], ["Sc", 0.1538, 0.1602, 0.6695], ["Sc", 0.1393, 0.8156, 0.8796], ["O", 0.801, 0.1745, 0.9588], ["Sc", 0.4991, 0.3371, 0.9335], ["O", 0.9643, 0.2165, 0.7508], ["O", 0.4812, 0.4829, 0.6415], ["Sc", 0.9366, 0.6036, 0.8274], ["O", 0.3402, 0.9302, 0.8589], ["O", 0.3416, 0.3293, 0.6891], ["O", 0.5434, 0.1744, 0.9151], ["O", 0.7964, 0.4192, 0.758], ["N", 0.9978, 0.5072, 0.6445], ["O", 0.8594, 0.3544, 0.9096], ["Sc", 0.8639, 0.0493, 0.7186], ["O", 0.8061, 0.9621, 0.8497], ["Sc", 0.8373, 0.5042, 0.9381], ["Sc", 0.8355, 0.8391, 0.6566], ["Sc", 0.1616, 0.2616, 0.8821], ["O", 0.2765, 0.3789, 0.7432]]}, "definitions": "The barrier for holes is the channel's valence edge less the insulator's, and that for electrons is the insulator's conduction edge less the channel's. By our own rule, the glass's valence edge passes over one filled level for every 20 anions, which in oxides usually puts it 0.2 to 0.7 eV under the highest, and with nitrogen can put it further. Its conduction edge passes over up to as many empty levels that are spread over fewer than ten atoms.", "run_times": ["r²SCAN and HSE06 on the channel's crystal (4 atoms): 11 s on 16 vCPUs (Intel Xeon).", "melt, quench and vibrations of the glass with PET-MAD, 6 runs (109 atoms): 1,763 to 2,890 s each on 4 vCPUs (AMD EPYC).", "r²SCAN relaxation of the glass in the DFT code, 6 runs (109 atoms): 125 to 266 s each on 16 vCPUs (AMD EPYC, Intel Xeon).", "levels of the glass in the DFT code, once with HSE06 and twice with dielectric-dependent PBE0, 6 runs (109 atoms): 244 to 456 s each on 16 vCPUs (AMD EPYC, Intel Xeon).", "melt and quench of the insulator on the channel with PET-MAD, 10 runs (298 atoms): 784 to 1,813 s each on 16 vCPUs (AMD EPYC, Intel Xeon).", "r²SCAN relaxation of the stack in the DFT code, 10 runs (388 atoms): 378 to 785 s each on 16 vCPUs (AMD EPYC, Intel Xeon)."]}